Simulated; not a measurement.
{"series": "A molecule breaks one of a surface atom's bonds (the etchant: HF; the surface: Ge(111), with one H on each top Ge atom; the site: 1; the bond: to *Ge (a back bond); the atom's end groups: H₂F; the atom's bonds to the solid: 1; the added atom: Ge)", "what_changes": "the proton's relay", "about": "These values are gathered from the members' own records, and the series may have further members that aren't given here. A pair of members is compared in the methods that have both. The methods disagree on it if two put it in opposite orders, each by more than any stated margin, and it's otherwise too close to tell if one is within that margin. Signs are counted likewise. A percentage is null where the mean size is within the margin. Agreement between methods doesn't show that they're right.", "quantities": [{"quantity": "the adsorption energy, in eV", "methods_and_checks": ["Plane-wave PAW DFT on slabs in VASP 6.6.1, with no zero-point terms. A learned potential proposed the structures, r²SCAN+rVV10 converged them, and any other method is a single point on those. Where 17 saddles from the same search were set against experiments, mostly for small molecules on silicon and metals, r²SCAN+rVV10's energy from the gas was off by 0.38 eV on average (70% of their mean size), and too low in 16. Against seven measured activation energies of eliminations from silanes, halodisilanes and germanes in the gas, r²SCAN+rVV10 with zero-point terms was off by 0.18 eV on average (8%), and missed our mark on the changes between like reactions (0.28 eV off, or about 100% of their mean size). On those molecules ωB97M-V (7%) and CCSD(T) (5%) met our marks. The highest step of one atom's removal didn't predict the measured activation energies of eight whole etches of Si and SiO₂, and missed our mark. Three of those, all by halogens or their atoms, had a stage for which no path to a stable product was found, and the other five were off by 0.8 eV on average (about 80%). These checks, and any counts of repeated searches, are from calculations in our DFT code, another code. The quickest 26 of 28 steps that were searched afresh in both codes had the same sort of outcome, though in one a search found only a part of the path. Their r²SCAN+rVV10 barriers and other energies differed by a mean 0.018 eV (under 2%), and by at most 0.05 eV but for two reaction energies (0.13 and 0.28 eV), whose searches probably found different products. The other 2 weren't compared. RPBE has no dispersion term, so can put a state that dispersion binds, as it does a large adsorbed molecule, far too high. The methods' agreement is therefore also counted without it. A value “on a cluster” is a hybrid's on the slab, corrected to the named method on a cluster that is cut from it, and so isn't independent of that hybrid's."], "members": [{"member": "H₂O", "note": "Its own record lists a doubt.", "r²SCAN+rVV10": -1.01, "HSE06-D3(BJ)": -0.91, "rev-vdW-DF2": -0.92, "RPBE": -0.35, "ωB97M-V on a cluster": -0.86}, {"member": "none", "r²SCAN+rVV10": -0.44, "CCSD(T) on a cluster": -0.35, "HSE06-D3(BJ)": -0.38, "rev-vdW-DF2": -0.39, "RPBE": -0.14, "ωB97M-V on a cluster": -0.37}], "agreement": {"margin": 0.03, "all methods but RPBE and ωB97M-V on a cluster and CCSD(T) on a cluster": {"on_each_member's_sign": {"agree": 2, "disagree": 0}, "on_each_pair's_order": {"agree": 1, "disagree": 0}}, "all methods": {"on_each_member's_sign": {"agree": 2, "disagree": 0}, "on_each_pair's_order": {"agree": 1, "disagree": 0}}, "HSE06-D3(BJ) against r²SCAN+rVV10": {"on_each_member's_sign": {"agree": 2, "disagree": 0}, "on_each_pair's_order": {"agree": 1, "disagree": 0}, "mean_difference": 0.08, "mean_absolute_difference_as_percent_of_the_mean_size": 11.0, "mean_absolute_difference_in_changes_between_members_as_percent_of_their_mean_size": 7.0}, "rev-vdW-DF2 against r²SCAN+rVV10": {"on_each_member's_sign": {"agree": 2, "disagree": 0}, "on_each_pair's_order": {"agree": 1, "disagree": 0}, "mean_difference": 0.07, "mean_absolute_difference_as_percent_of_the_mean_size": 9.7, "mean_absolute_difference_in_changes_between_members_as_percent_of_their_mean_size": 7.0}, "RPBE against r²SCAN+rVV10": {"on_each_member's_sign": {"agree": 2, "disagree": 0}, "on_each_pair's_order": {"agree": 1, "disagree": 0}, "mean_difference": 0.48, "mean_absolute_difference_as_percent_of_the_mean_size": 66.2, "mean_absolute_difference_in_changes_between_members_as_percent_of_their_mean_size": 63.2}, "ωB97M-V on a cluster against r²SCAN+rVV10": {"on_each_member's_sign": {"agree": 2, "disagree": 0}, "on_each_pair's_order": {"agree": 1, "disagree": 0}, "mean_difference": 0.11, "mean_absolute_difference_as_percent_of_the_mean_size": 15.2, "mean_absolute_difference_in_changes_between_members_as_percent_of_their_mean_size": 14.0}}}, {"quantity": "the reaction energy, in eV", "methods_and_checks": ["Plane-wave PAW DFT on slabs in VASP 6.6.1, with no zero-point terms. A learned potential proposed the structures, r²SCAN+rVV10 converged them, and any other method is a single point on those. Where 17 saddles from the same search were set against experiments, mostly for small molecules on silicon and metals, r²SCAN+rVV10's energy from the gas was off by 0.38 eV on average (70% of their mean size), and too low in 16. Against seven measured activation energies of eliminations from silanes, halodisilanes and germanes in the gas, r²SCAN+rVV10 with zero-point terms was off by 0.18 eV on average (8%), and missed our mark on the changes between like reactions (0.28 eV off, or about 100% of their mean size). On those molecules ωB97M-V (7%) and CCSD(T) (5%) met our marks. The highest step of one atom's removal didn't predict the measured activation energies of eight whole etches of Si and SiO₂, and missed our mark. Three of those, all by halogens or their atoms, had a stage for which no path to a stable product was found, and the other five were off by 0.8 eV on average (about 80%). These checks, and any counts of repeated searches, are from calculations in our DFT code, another code. The quickest 26 of 28 steps that were searched afresh in both codes had the same sort of outcome, though in one a search found only a part of the path. Their r²SCAN+rVV10 barriers and other energies differed by a mean 0.018 eV (under 2%), and by at most 0.05 eV but for two reaction energies (0.13 and 0.28 eV), whose searches probably found different products. The other 2 weren't compared. RPBE has no dispersion term, so can put a state that dispersion binds, as it does a large adsorbed molecule, far too high. The methods' agreement is therefore also counted without it. A value “on a cluster” is a hybrid's on the slab, corrected to the named method on a cluster that is cut from it, and so isn't independent of that hybrid's. A relay comes back unchanged, so it can't change this energy. Any differences here only show which forms of the surface and the product each case's search found."], "members": [{"member": "H₂O", "note": "Its own record lists a doubt.", "r²SCAN+rVV10": -0.04, "HSE06-D3(BJ)": 0.15, "rev-vdW-DF2": 0.01, "RPBE": -0.25, "ωB97M-V on a cluster": -0.01}, {"member": "none", "r²SCAN+rVV10": -0.04, "CCSD(T) on a cluster": 0.03, "HSE06-D3(BJ)": 0.15, "rev-vdW-DF2": 0.0, "RPBE": -0.27, "ωB97M-V on a cluster": 0.0}], "agreement": {"margin": 0.03, "all methods but RPBE and ωB97M-V on a cluster and CCSD(T) on a cluster": {"on_each_member's_sign": {"agree": 0, "disagree": 2}, "on_each_pair's_order": {"agree": 0, "disagree": 0, "too_close_to_tell": 1}}, "all methods": {"on_each_member's_sign": {"agree": 0, "disagree": 2}, "on_each_pair's_order": {"agree": 0, "disagree": 0, "too_close_to_tell": 1}}, "HSE06-D3(BJ) against r²SCAN+rVV10": {"on_each_member's_sign": {"agree": 0, "disagree": 2}, "on_each_pair's_order": {"agree": 0, "disagree": 0, "too_close_to_tell": 1}, "mean_difference": 0.19, "mean_absolute_difference_as_percent_of_the_mean_size": 475.0, "mean_absolute_difference_in_changes_between_members_as_percent_of_their_mean_size": null}, "rev-vdW-DF2 against r²SCAN+rVV10": {"on_each_member's_sign": {"agree": 0, "disagree": 0, "too_close_to_tell": 2}, "on_each_pair's_order": {"agree": 0, "disagree": 0, "too_close_to_tell": 1}, "mean_difference": 0.045, "mean_absolute_difference_as_percent_of_the_mean_size": 112.5, "mean_absolute_difference_in_changes_between_members_as_percent_of_their_mean_size": null}, "RPBE against r²SCAN+rVV10": {"on_each_member's_sign": {"agree": 2, "disagree": 0}, "on_each_pair's_order": {"agree": 0, "disagree": 0, "too_close_to_tell": 1}, "mean_difference": -0.22, "mean_absolute_difference_as_percent_of_the_mean_size": 550.0, "mean_absolute_difference_in_changes_between_members_as_percent_of_their_mean_size": null}, "ωB97M-V on a cluster against r²SCAN+rVV10": {"on_each_member's_sign": {"agree": 0, "disagree": 0, "too_close_to_tell": 2}, "on_each_pair's_order": {"agree": 0, "disagree": 0, "too_close_to_tell": 1}, "mean_difference": 0.035, "mean_absolute_difference_as_percent_of_the_mean_size": 87.5, "mean_absolute_difference_in_changes_between_members_as_percent_of_their_mean_size": null}}}]}